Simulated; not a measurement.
{"formula": "Cs2LiCrS4", "space_group": "Fddd", "property": "band gap", "method": {"name": "HSE06, without phonons or spin–orbit coupling", "program": "dft", "known_error": "In our tests on 44 magnetic insulators of 3d metals, HSE06 missed the measured gap, mostly an edge of absorption, by 0.7 eV on average, and was usually too wide."}, "notes": ["The least direct gap is taken within one spin.", "HSE06's band edges were sought on its k-mesh, at points where the ground state's bands lie at or near their edges, and where its own levels pointed to a narrower gap. So a place that symmetry doesn't fix is usually taken from those bands, and is only rough.", "HSE06 can open a false gap in a magnetic chalcogenide, pnictide or intermetallic compound of V, Cr, Fe, Co or Ni that is really a metal, or make a real gap far too wide: in one of our tests three times the measured one.", "Coordinates of k are in the reciprocal axes of the conventional cell.", "The remaining notes are on the crystal's structure and ground state.", "Without a U, r²SCAN+rVV10 can turn an insulating sulfide or selenide with moments into a metal, as r²SCAN did GaV₄S₈ in our tests, though most such metals had no gap in HSE06 either.", "r²SCAN+rVV10 can give a metal moments that are too large, or that the real one lacks, and can choose the wrong order."], "structure": {"origin_choice": 2, "cell": {"a": 5.738, "b": 13.416, "c": 24.109}, "sites": [["Cs", "16g", 0.125, 0.125, 0.3003], ["Li", "8a", 0.125, 0.125, 0.125], ["Cr", "8b", 0.125, 0.125, 0.625], ["S", "32h", 0.0925, 0.2838, 0.8249]], "relaxed_in": "r²SCAN+rVV10", "starting_structure": "a calculated one from the Alexandria database"}, "values": {"band_gap_eV": 1.17, "gap_type": "indirect", "valence_top_at": "near k = (0.48, 0.12, 0)", "conduction_bottom_at": "Γ", "least_direct_gap_eV": 1.34, "least_direct_gap_at": "near k = (0.48, 0.12, 0)"}, "ground_state": {"method": "r²SCAN+rVV10", "program": "dft", "energy_above_hull_meV_per_atom": 66, "band_gap_eV": 0.0, "magnetic_order": "ferromagnetic"}, "notes_on_the_results": {"notes": ["Both edges belong to the majority spin.", "The structure was relaxed as a metal's, since r²SCAN+rVV10 leaves it no gap."]}, "run_times": {"this_property": ["HSE06 single point with band energies (16 atoms, 40 k-points, bands at 7 k-points, spin-polarised): 1.7 min on 32 vCPUs (Intel Xeon)."]}}